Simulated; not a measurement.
{"formula": "HgCd2S3", "space_group": "Cmc2_1", "property": "large polarons", "method": {"name": "r²SCAN+rVV10, by Fröhlich's model and Feynman's solution of it, from the band masses, the Born charges and the vibrations at Γ, with the response to a field in r²SCAN", "program": "dft", "known_error": "In our tests on six simple semiconductors and halides, the electrons' coupling lay within 20% of the value that follows from measurements in five (listed by Devreese, arXiv:cond-mat/0004497) and was half of it in CuCl (whose measured phonon we took from memory), and holes, edges of d or f bands and compounds of Pb, Bi or Po weren't tested."}, "notes": ["Spin–orbit coupling is left out. Where an edge is made of the levels of Hg, other than s levels, it can change that carrier's mass severalfold, and the other values change with the mass.", "Masses are in electron masses, at the polar phonons' energy from each band edge, and α is the Fröhlich coupling. The model leaves out short-range forces, which can trap a carrier whatever its α.", "The remaining notes are on the crystal's structure and ground state.", "Without spin–orbit coupling, a narrow gap in r²SCAN+rVV10 of a compound of Sb, Te, Hg or Tl can be too wide as well as too narrow."], "caution": "Some of these results are doubtful; see the notes after them.", "structure": {"cell": {"a": 12.447, "b": 7.189, "c": 6.767}, "sites": [["Hg", "4a", 0, 0.1678, 0], ["Cd", "8b", 0.1669, 0.3331, 0.4997], ["S", "4a", 0, 0.1683, 0.6216], ["S", "8b", 0.1679, 0.3351, 0.125]], "relaxed_in": "r²SCAN+rVV10", "starting_structure": "a calculated one from the Alexandria database"}, "values": {"electron_frohlich_coupling": 0.529, "electron_polaron_binding_meV": 16, "electron_polaron_mass_m_e": 0.13, "hole_frohlich_coupling": 1.35, "hole_polaron_binding_meV": 40, "hole_polaron_mass_m_e": 1.3, "mean_longitudinal_polar_phonon_meV": 29}, "ground_state": {"method": "r²SCAN+rVV10", "program": "dft", "energy_above_hull_meV_per_atom": 17, "magnetic_order": "none"}, "notes_on_the_results": {"notes": ["ε∞ is 6.33 and ε₀ is 11.4, and 1/ε∞ − 1/ε₀, as a mean over directions, is 0.0704. The longitudinal polar modes that screen most lie at about 34 meV.", "Electrons, at Γ: the conductivity mass is 0.12, and α uses ⟨√m⟩² = 0.11. Summed over the polar modes, α is 0.53, and with a mean phonon of 29 meV the length √(ħ/2mω) is 33.8 Å. The polaron is bound by 15.6 meV, and its mass is 0.13.", "Holes, at Γ: the conductivity mass is 1.0, and α uses ⟨√m⟩² = 0.74, over 2 bands. Summed over the polar modes, α is 1.35, and with a mean phonon of 29 meV the length √(ħ/2mω) is 13.3 Å. The polaron is bound by 40.3 meV, and its mass is 1.3. With the band's anisotropy, the coupling adds to the polaron's mass, to first order, as α = 1.54 would in a round band. By direction and band, the masses run from about 0.11 to 1.5 or more, so one mass stands for them only roughly.", "Each band within 0.12 eV of an edge is calculated out to 0.4 Å⁻¹ from it, and interpolated smoothly between the calculated directions. The conductivity mass is from the carriers' mean squared speed in those bands, by Boltzmann's weights. Their kT is set to two fifths of the phonons' energy, so that a parabolic band's current would be carried at that energy.", "For the coupling and the range of masses, a band is taken as a parabola in each direction, which understates α and the polaron's mass where it flattens further out. Where it doesn't reach the phonons' energy, the parabola is fitted where it comes nearest to that, and is rough. In the coupling, a split-off band counts by its Boltzmann factor at 300 K, or is left out if it's over 0.04 eV away and flat in some direction. A polaron's mass is the conductivity mass times the factor that Feynman's whole solution gives for the ellipsoid that best fits its band.", "With so narrow a calculated gap, ε∞ and a light band's mass can be far off, and the polarons' values with them."]}, "run_times": {"this_property": ["r²SCAN+rVV10 finite-difference Γ-point phonons with their ground state (12 atoms, 96 k-points): 2.8 min on 16 vCPUs (AMD EPYC).", "r²SCAN DFPT permittivity and Born charges with their ground state (12 atoms, 96 k-points, 336-point k-mesh for the density and further k-points of its own for the field's response): 2.5 min on 16 vCPUs (AMD EPYC).", "r²SCAN+rVV10 single point with band energies (12 atoms, 96 k-points, bands at 56 k-points): 21 s on 16 vCPUs (AMD EPYC).", "Together these used 90 vCPU-minutes."]}}